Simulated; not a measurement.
{"formula": "La2MnCo2", "space_group": "Immm", "property": "relaxed structure and formation energy", "method": {"name": "r²SCAN", "program": "dft", "known_error": "On magnetic metals in our tests, it missed measured formation enthalpies by 0.08 eV per atom and volumes by 2% on average. Its competing phases and elements may have used any of our builds. Put on one zero, their energies agreed within 0.13 meV per atom in nine of ten, but about one magnetic run in fifty ended in another state."}, "notes": ["A learned potential took the relaxation's first steps, and DFT finished it. No distortion of lower symmetry was looked for, except any that an order of spins or orbitals brings, so the crystal may be unstable against one.", "The hull is built from a list of measured and predicted phases of these elements, in the same method. Most of those were relaxed by a learned potential and then loosely by DFT, which in a few left the potential's cell as it was.", "In our tests the cohesive energies of 22 transition metals missed by 0.4 eV per atom on average, and a compound carries its elements' errors in proportion.", "The states at the Fermi level are averaged over about 0.1 eV.", "Our list of phases has no other structure of this formula, so none was compared.", "r²SCAN puts the magnetic metals Cr, Fe and Co too low in energy beside many of their compounds, so one that has been made can seem unstable, most of all where that element is among its competing phases. In our tests, the formation energies of CoSb, Co₂P, Zr₂Co, HfCo₂, FeGe, FeSi and Cr₃Si lay about 0.1 to 0.2 eV per atom above measured ones, but those of Pt's alloys with Cr or Fe (CrPt₃, FePt, FePt₃ and Fe₃Pt) lay about as far below.", "r²SCAN can give a metal moments that are too large, or that the real one lacks, and can choose the wrong order."], "caution": "Some of these results are doubtful; see the notes after them.", "structure": {"cell": {"a": 4.047, "b": 5.846, "c": 8.732}, "sites": [["La", "4i", 0, 0, 0.2987], ["Mn", "2b", 0, 0.5, 0.5], ["Co", "4g", 0, 0.2521, 0]], "relaxed_in": "r²SCAN", "before_relaxation": {"source": "a calculated one from the Alexandria database", "space_group": "Immm", "cell": {"a": 4.042, "b": 5.567, "c": 8.818}, "sites": [["La", "4i", 0, 0, 0.3057], ["Mn", "2b", 0, 0.5, 0.5], ["Co", "4g", 0, 0.2395, 0]]}}, "values": {"formation_energy_eV_per_atom": 0.071, "energy_above_hull_meV_per_atom": 185, "cohesive_energy_eV_per_atom": 4.04, "band_gap_eV": 0.0, "states_at_fermi_level_per_eV_per_atom": 0.8, "unenhanced_sommerfeld_coefficient_mJ_per_K2_per_mol_of_atoms": 1.89, "density_g_per_cm3": 7.25, "volume_Å3_per_atom": 20.66, "magnetic_order": "antiferromagnetic", "kind_of_order_is_decided_in_this_method": true, "net_moment_μB_per_formula_unit": 0.0, "dimensions_of_bonding": 3, "is_polar": false, "nearest_neighbours_Å": {"Mn–Co": 2.5, "La–Co": 3.0}, "neighbours": {"La": "6 Co (2 at 3.00 and 4 at 3.05 Å), 4 Mn (2 at 3.30 and 2 at 3.41 Å) and 5 La (1 at 3.51 and 4 at 3.66 Å)", "Mn": "4 Co at 2.50 Å and 8 La (4 at 3.30 and 4 at 3.41 Å) [icosahedron]", "Co": "2 Mn at 2.50 Å (108° apart), 2 Co at 2.90 and 2.95 Å and 6 La (2 at 3.00 and 4 at 3.05 Å)"}, "lowest_mixture_of_other_formulas": [{"formula": "LaCo", "space_group": "P6_3/mmc", "share_of_atoms": 0.533, "formation_energy_eV_per_atom": -0.07, "structure_is_from": "our own calculations"}, {"formula": "Mn2Co", "space_group": "I4/mmm", "share_of_atoms": 0.3, "formation_energy_eV_per_atom": -0.227, "structure_is_from": "our own calculations"}, {"formula": "La4Co", "space_group": "I4_1/amd", "share_of_atoms": 0.167, "formation_energy_eV_per_atom": -0.05, "structure_is_from": "Alexandria"}], "energy_above_that_mixture_meV_per_atom": 185}, "notes_on_the_results": {"notes": ["The formation energy is relative to double hcp La, antiferromagnetic δ-Mn (lower in r²SCAN than its usual form) and ferromagnetic fcc Co (lower in r²SCAN than its usual form).", "In its magnetic order, a distortion strains the crystal by up to 2.4% and shifts atoms by up to 0.01 Å, which is averaged out in the structure that is given."]}, "run_times": {"relaxation_and_ground_state": ["The learned potential PET-OMat, first guess at the structure, which DFT may not use (5 atoms): 8 s on 4 vCPUs (AMD EPYC).", "r²SCAN single point, 9 runs (5 atoms, spin-polarised): from 7 s (96 k-points) to 48 s (540 k-points, light settings) on 4 vCPUs, summing to 3.2 min.", "r²SCAN single point, 14 runs (10 atoms, spin-polarised): from 9 s (270 k-points, light settings) to 32 s (480 k-points) on 16 vCPUs (AMD EPYC), summing to 3.6 min.", "r²SCAN relaxation, 5 runs (spin-polarised): from 17 s (5 atoms, 480 k-points, 7 steps) to 58 s (10 atoms, 192 k-points, 12 steps) on 16 vCPUs (AMD EPYC), summing to 3.0 min.", "r²SCAN single point with band energies (10 atoms, 480 k-points, bands at 282 k-points, spin-polarised): 43 s on 16 vCPUs (AMD EPYC).", "Together these used 2.2 vCPU-hours."]}}